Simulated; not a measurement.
{"formula": "CH3I", "space_group": "Pnma", "property": "effective masses", "method": {"name": "r²SCAN+rVV10 without spin–orbit coupling or phonons, as the bare bands' conductivity masses, averaged over each edge's carriers at 300 K", "program": "The DFT code and BoltzTraP2 26.3.1", "known_error": "We have no test on crystals of molecules, whose masses depend strongly on the functional, and whose real carriers often hop as small polarons."}, "notes": ["A carrier's mass is the harmonic mean over directions.", "The distance to the next band is the least at one k-point, among the states within 0.1 eV of the edge.", "Spin–orbit coupling on its heavy atoms can change the masses markedly.", "Spin–orbit coupling splits a degenerate valence top, and can make the holes' density-of-states mass lighter.", "Coordinates of k are in the reciprocal axes of the conventional cell.", "The remaining notes are on the crystal's structure and ground state.", "In a crystal of molecules, the gap in r²SCAN+rVV10 was typically 35 to 45% narrower than by G₀W₀ in our tests.", "With spin–orbit coupling a gap in r²SCAN+rVV10 is usually too narrow, so it needn't be nearer the real one than the gap without."], "caution": "Some of these results are doubtful; see the notes after them.", "structure": {"cell": {"a": 4.478, "b": 6.838, "c": 9.814}, "sites": [["C", "4c", 0.1415, 0.25, 0.1076], ["H", "4c", 0.4008, 0.25, 0.4058], ["H", "8d", 0.2192, 0.1178, 0.1577], ["I", "4c", 0.3333, 0.25, 0.907]], "relaxed_in": "r²SCAN+rVV10", "starting_structure": "a calculated one from the Materials Project"}, "values": {"electron_mass_mₑ": 0.92, "electron_masses_by_direction_mₑ": {"along c": 0.52, "along b": 1.2, "along a": 1.9}, "electron_density_of_states_mass_mₑ": 1.5, "effective_density_of_conduction_states_at_300_K_per_cm3": 4.6e+19, "conduction_bottom_at": "near k = (0.14, 0, 0)", "distance_to_the_next_conduction_band_eV": 0.29, "hole_mass_mₑ": 2.1, "hole_masses_by_direction_mₑ": {"along c": 1.9, "along a": 2.2, "along b": 2.3}, "hole_density_of_states_mass_mₑ": 3.8, "effective_density_of_valence_states_at_300_K_per_cm3": 1.9e+20, "valence_top_at": "zone-boundary point k = (0, 0.5, 0.5)", "distance_to_the_next_valence_band_eV": 0.0}, "ground_state": {"method": "r²SCAN+rVV10", "program": "dft", "energy_above_hull_meV_per_atom": 83, "magnetic_order": "none"}, "notes_on_the_results": {"notes": ["Two bands meet at the valence top, to within 5 meV.", "With spin–orbit coupling the valence top is at Γ, so the holes' masses may differ from these."]}, "run_times": {"this_property": ["r²SCAN+rVV10 single point with band energies, 6 runs (20 atoms, 36 k-points): from 5 s (bands at 248 k-points) to 12 s (bands at 320 k-points) on 16 vCPUs, summing to 53 s.", "r²SCAN+rVV10 single point with band energies (20 atoms, 36 k-points, bands at 1 k-point): 6 s on 4 vCPUs (Intel Xeon).", "BoltzTraP2, band interpolation and Boltzmann transport (20 atoms, 6 bands, 528 irreducible k-points): 19 s on 4 vCPUs (AMD EPYC).", "Together these used 16 vCPU-minutes."]}}